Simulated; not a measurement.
{"formula": "MoCl4", "space_group": "P-31m", "property": "refractive index and optical absorption", "method": {"name": "r²SCAN+U+rVV10 by independent particles, moved to HSE06's gap, without excitons, local fields, phonons or spin–orbit coupling", "program": "dft", "known_error": "We have no test on magnets, and in our tests on 54 other crystals with direct gaps over 1.2 eV, it missed the refractive index measured below the gap by 3% on average."}, "notes": ["In a magnet one shift for all transitions is crude, and those within an ion's own shell, which colour many such crystals, are missing.", "The onsets share the error of HSE06's gap. In our one test on a magnet of a 4d or 5d metal HSE06's gap was about 2 eV wider than the measured one, and in 44 magnetic insulators of 3d metals it missed by 0.7 eV on average.", "The remaining notes are on the crystal's structure and ground state.", "r²SCAN+U+rVV10 can choose the wrong magnetic order, or give one to a crystal that really has none."], "caution": "Some of these results are doubtful; see the notes after them.", "structure": {"cell": {"a": 12.193, "c": 5.861}, "sites": [["Mo", "6i", 0.1751, 0.8249, 0], ["Cl", "6k", 0.1709, 0, 0.2176], ["Cl", "6k", 0.3342, 0, 0.7641], ["Cl", "12l", 0.1672, 0.4888, 0.2469]], "relaxed_in": "r²SCAN+U+rVV10 (U = 2.7 eV on Mo)", "starting_structure": "a calculated one from the Materials Project"}, "values": {"refractive_index_at_long_wavelengths": 2.15, "electronic_permittivity": 4.62, "refractive_index_at_589_nm": 2.26, "refractive_index_at_589_nm_by_polarisation": {"across c": 2.22, "along c": 2.33}, "birefringence_at_long_wavelengths": 0.028, "birefringence_at_589_nm": 0.139, "abbe_number": null, "onset_of_direct_absorption_at_1_per_μm_eV": 1.71, "onset_above_band_gap_eV": 0.23, "onset_of_direct_absorption_at_10_per_μm_eV": 2.71, "direct_absorption_at_589_nm_per_μm": 3.2, "efficiency_of_an_ideal_solar_cell_0.5_μm_thick_by_direct_absorption_percent": 23.3}, "ground_state": {"method": "r²SCAN+U+rVV10", "program": "dft", "energy_above_hull_meV_per_atom": 5, "magnetic_order": "antiferromagnetic"}, "notes_on_the_results": {"notes": ["Every transition is moved up by 0.46 eV, which makes the least direct gap 1.49 eV, as in HSE06. That is also its band gap.", "The transition across r²SCAN+U+rVV10's least direct gap is forbidden or nearly so: its Kane energy 2|p|²/m is under 0.01 eV. The first transition at that point whose mean Kane energy is 1 eV or more lies 2.60 eV higher.", "Some polarisation reaches 1 per μm at 1.66 eV, and at 1.74 eV all of them do, a spread of 0.08 eV. By axis, it is first reached at 1.72 eV across c and 1.69 eV along c.", "Up to 8 eV, the mean ε₂, smoothed by 0.1 eV, has peaks of 0.71 at 1.9 eV, 3.0 at 2.9 eV and 5.6 at 6.4 eV.", "Light of 589 nm lies above the direct gap, so the index there is the real part of a complex one, which we haven't tested and which can change fast with the wavelength. The mean index rises by 0.2625 from 656 to 486 nm, for an Abbe number of 4.8, which doesn't count, since the crystal absorbs at or near those wavelengths.", "Sunlight (AM1.5G) offers 29.5 mA/cm² above the band gap of 1.49 eV, of which a film 500 nm thick on a mirror, with no reflection at its front, absorbs 21.5. With only the radiative loss of a perfect absorber with that gap, a film's efficiency would be 23.3%.", "The order of its spins splits polarisations that the given structure makes alike, so the spread of the onsets is unsure, and the birefringence may owe something to that order.", "The remaining notes are on the crystal's structure and ground state.", "A U works against bonds between atoms of Mo or W, and favours moments in their place. In this crystal, atoms of Mo or W have moments, and their polyhedra share edges or faces. Not all such neighbours really bond. But if these do, their moments, their couplings and the gap may be false, and a form with shorter bonds may be more stable.", "The gap in r²SCAN+U+rVV10 may be too narrow, but a U on Mo or W can also open a gap in a crystal that is really a metal."]}, "run_times": {"this_property": ["HSE06 single point with band energies, 2 runs (60 atoms, 4 k-points, bands at 3 k-points, spin-polarised): 3.2 to 3.5 min each on 32 vCPUs (Intel Xeon).", "PBEsol+U single point, 2 runs (60 atoms, 4 k-points, spin-polarised): 15 to 18 s each on 16 vCPUs (Intel Xeon).", "PBEsol+U search for the lowest filling of the orbitals (60 atoms, 4 k-points, spin-polarised, light settings): 5.0 min on 16 vCPUs (Intel Xeon).", "r²SCAN+U+rVV10 single point with independent-particle optics (60 atoms, 30 k-points, 584 bands, k·p interpolation between the k-points, spin-polarised): 9.7 min on 16 vCPUs (Intel Xeon).", "r²SCAN+U+rVV10 single point with independent-particle optics (60 atoms, 30 k-points, 1 k-point for the optics, 148 empty bands, spin-polarised): 14 min on 16 vCPUs (Intel Xeon).", "Together these used 12 vCPU-hours."]}}